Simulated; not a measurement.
{"formula": "Rh2Cu3Zn3", "space_group": "Pmmm", "property": "electric field gradients and quadrupole couplings", "method": {"name": "r²SCAN", "program": "dft", "known_error": "In our tests on 74 crystals, 83 quadrupole couplings of various elements lay typically 10% from the measured ones, and within 25% four times in five, though small ones can be far off."}, "notes": ["The gradients are for atoms at rest. Vzz is the tensor's principal value of largest size. A coupling is the size of eQVzz/h, for the isotope's tabulated quadrupole moment Q (Stone, IAEA, INDC(NDS)-0833, 2021). A site's number counts its element's sites in the structure's order."], "caution": "Some of these results are doubtful; see the notes after them.", "structure": {"cell": {"a": 3.751, "b": 3.847, "c": 7.038}, "sites": [["Rh", "2q", 0, 0, 0.2527], ["Cu", "1e", 0, 0.5, 0], ["Cu", "2t", 0.5, 0.5, 0.2449], ["Zn", "1b", 0.5, 0, 0], ["Zn", "1d", 0.5, 0, 0.5], ["Zn", "1g", 0, 0.5, 0.5]], "relaxed_in": "r²SCAN", "starting_structure": "a calculated one from the Alexandria database"}, "values": {"sites": {"Rh": {"Vzz_1e21_V_per_m2": -2.68, "asymmetry": 0.74}, "Cu1": {"Vzz_1e21_V_per_m2": 4.68, "asymmetry": 0.22, "Vzz_axis": "along a", "isotope": "63Cu", "quadrupole_coupling_size_MHz": 24.9, "highest_NQR_line_MHz": 12.5}, "Cu2": {"Vzz_1e21_V_per_m2": 5.65, "asymmetry": 0.16, "Vzz_axis": "along c", "isotope": "63Cu", "quadrupole_coupling_size_MHz": 30.1, "highest_NQR_line_MHz": 15.1}, "Zn1": {"Vzz_1e21_V_per_m2": 4.29, "asymmetry": 0.05, "isotope": "67Zn", "quadrupole_coupling_size_MHz": 12.7, "highest_NQR_line_MHz": 3.79}, "Zn2": {"Vzz_1e21_V_per_m2": 5.84, "asymmetry": 0.0, "isotope": "67Zn", "quadrupole_coupling_size_MHz": 17.2, "highest_NQR_line_MHz": 5.17}, "Zn3": {"Vzz_1e21_V_per_m2": 6.31, "asymmetry": 0.06, "isotope": "67Zn", "quadrupole_coupling_size_MHz": 18.6, "highest_NQR_line_MHz": 5.58}}}, "ground_state": {"method": "r²SCAN", "program": "dft", "energy_above_hull_meV_per_atom": 9, "magnetic_order": "none"}, "notes_on_the_results": {"notes": ["By Löwdin's projections, Cu1's d orbitals hold 9.79 electrons, and dxy + dx²−y² − (dxz + dyz)/2 − dz² is −0.01, with z along the axis of Vzz; Cu2's d orbitals hold 9.80 electrons, and dxy + dx²−y² − (dxz + dyz)/2 − dz² is −0.01, with z along the axis of Vzz. These counts move charge from anions to cations, so they compare only between sites with like neighbours, and to about 0.03 electron. A positive imbalance makes Vzz more positive, but uneven p orbitals, which aren't counted, often outweigh it.", "At Rh, Zn1, Zn2 and Zn3, a coarser mesh of k-points may change the gradient by up to a quarter, or by 0.04 × 10²¹ V/m² where it is small."]}, "run_times": {"this_property": ["r²SCAN single point with electric field gradients, 2 runs (8 atoms): 16 s (1,820 k-points) and 38 s (3,840 k-points) on 16 vCPUs (AMD EPYC).", "r²SCAN single point (8 atoms, 810 k-points): 39 s on 4 vCPUs (AMD EPYC).", "Together these used 17 vCPU-minutes."]}}